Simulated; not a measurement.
{"formula": "La5Ga2Sn5", "space_group": "C2/m", "property": "optical response and colour of a metal", "method": {"name": "r²SCAN", "program": "dft", "known_error": "In our tests on 21 metals, its reflectance near 633 nm missed the measured one by 4 percentage points in the median, but by 19 to 28 in copper, TiN and AuAl₂, and in an earlier test by 38 in VN."}, "notes": ["The spectrum is that of independent particles, without local fields or spin–orbit coupling. The free electrons' damping isn't calculated, but taken as 0.1 eV. The transitions between bands are smeared by 0.1 eV, and their lifetimes, which would smooth peaks and dips, are left out.", "A reflectance is a flat surface's at normal incidence, and the colour is that of its mirror reflection in daylight. They and ε are means over polarisations. The film is free-standing and has that mean ε, and the sunlight is AM1.5G. The sphere is far smaller than the wavelength, and a value for a range is a mean over photon energy.", "r²SCAN misplaces the f levels of La, so the transitions from or to them are unreliable.", "The lowest plasmon is taken as the first energy at which ε₁ rises through zero with an ε₂ under 2, or under 5 if that zero is sharp. The strongest peak of energy loss can lie far higher. Over 8 eV ε₁ often grazes zero, so the plasmon can be many eV wide, and another zero could have counted. Its energy hasn't been tested against measurement."], "values": {"unscreened_plasma_energy_of_free_electrons_eV": 2.22, "least_unscreened_plasma_energy_over_polarisations_eV": 2.02, "polarisation_of_plasmon_and_onset": "in the direction in which the crystal conducts best", "lowest_plasmon_eV": 12.96, "interband_onset_eV": null, "reflectance_percent": {"450 nm": 48, "550 nm": 50, "633 nm": 52, "650 nm": 52}, "permittivity_at_633_nm": {"ε1": 1.5, "ε2": 19}, "interband_ε2": {"0.5 eV": 38, "0.75 eV": 31, "1 eV": 28, "1.25 eV": 31, "1.5 eV": 25, "2 eV": 18, "3 eV": 14, "5 eV": 8.3}, "colour_CIELAB": {"L*": 76, "a*": 1, "b*": 2, "C*": 2}, "sunlight_absorbed_by_an_opaque_piece_percent": 47, "daylight_through_a_10_nm_film_percent": 26, "width_of_hyperbolic_range_eV": 0.0, "absorption_of_a_small_sphere_in_water_um2_per_um3": {"400 to 700 nm": 15, "700 to 1350 nm": 5.1}, "mean_interband_ε2_from_800_to_2500_nm": 30}, "structure": {"cell": {"a": 16.42, "b": 4.498, "c": 12.748, "beta": 131.09}, "sites": [["La", "2a", 0, 0, 0], ["La", "4i", 0.1106, 0, 0.4229], ["La", "4i", 0.1945, 0, 0.8237], ["Ga", "4i", 0.3558, 0, 0.7286], ["Sn", "2d", 0, 0.5, 0.5], ["Sn", "4i", 0.2525, 0, 0.3114], ["Sn", "4i", 0.4333, 0, 0.1357]], "relaxed_in": "r²SCAN", "starting_structure": "a calculated one from the Alexandria database"}, "ground_state": {"method": "r²SCAN", "program": "dft", "energy_above_hull_meV_per_atom": 51, "magnetic_order": "none"}, "notes_on_the_results": {"notes": ["The free electrons' plasma energy is 2.22 eV (2.4 at 19° from c, 2.2 at 60° from a and 2.0 along b). The plasmon is given for light polarised in the direction in which the crystal conducts best. That polarisation's ε₁ first rises through zero at 0.39 eV, but with an ε₂ of 51 that is too damped to count as a plasmon. The lowest zero that is sharp, or has little loss, is the plasmon at 12.96 eV.", "For light polarised in the direction in which the crystal conducts best, the ε₂ of the transitions between bands is already over 1 at 0.3 eV, the lowest energy that is looked at, so no onset is given. A clear window, in which it stays under 1 just above the plasmon, is looked for only where the plasmon lies under 5 eV.", "At 633 nm, by axis, ε is −3.9 + 22i at 63° from a, −0.10 + 16i at 22° from c and 8.4 + 19i along b. Depending on the polarisation, the reflectance runs from 48 to 59%, a contrast of 11 points.", "The absorption of a small sphere of it in water has no strong, clear peak between 0.5 and 5 eV, but rises to 63 μm² per μm³ by 5 eV. The sphere's plasmon needs ε₁ near −3.5 and a small ε₂.", "From 1.26 eV to 4.11 eV, ε₁ is negative for one polarisation and positive for another, and that is the widest of several such stretches. But to count as hyperbolic it has to be larger in size than ε₂ in both, and no such range is 0.05 eV wide. Within that stretch it comes nearest at 2.00 eV, where ε is −3.9 + 21i at 61° from a and 8.0 + 19i along b."]}, "run_times": {"this_property": ["r²SCAN single point with independent-particle optics (12 atoms, 180 k-points, 90-point k-mesh for the optics, 232 bands, k·p interpolation between the k-points): 82 s on 16 vCPUs (AMD EPYC)."]}}